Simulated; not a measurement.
{"formula": "C16H12CdN10S2", "space_group": "P-1", "property": "Bader charges", "method": {"name": "r²SCAN+rVV10, with Bader's analysis of the density", "program": "our DFT code", "known_error": "In our tests on over 100 crystals, our DFT code's and VASP's mean charges of an element differed by 0.01 e in the median, and by about 0.3 e at most, in perchlorates, where our DFT code's match a calculation with all the electrons."}, "notes": ["Sites are numbered by element in the order of the structure's list, and are given only where an element's atoms differ by 0.05 e or more.", "A Bader charge is not an oxidation state: in a salt it's usually smaller, and in an alloy it also counts how the atoms share the space.", "Our own script averages the atoms' charges, and gives any maximum of the density on a bond between two like atoms of a non-metal or metalloid to those atoms.", "The remaining notes are on the crystal's structure and ground state.", "The gap in r²SCAN+rVV10 is typically 20 to 30% too narrow, by our tests."], "values": {"mean_charges_e": {"Cd": 1.29, "C": 0.52, "N": -1.13, "H": 0.12, "S": 0.15}, "charges_of_unlike_sites_e": {"C1": 0.97, "C2": 1.08, "C3": -0.03, "C4": -0.04, "C5": 0.02, "C6": 1.04, "C7": 0.55, "C8": 0.55, "N1": -0.82, "N2": -1.38, "N3": -1.29, "N4": -0.75, "N5": -1.41, "H1": 0.08, "H2": 0.09, "H3": 0.16, "H4": 0.1, "H5": 0.19, "H6": 0.08}, "mean_basin_volumes_Å3": {"Cd": 15.4, "C": 9.8, "N": 15.3, "H": 6.0, "S": 29.9}}, "structure": {"cell": {"a": 5.705, "b": 8.156, "c": 10.17, "alpha": 86.59, "beta": 80.99, "gamma": 90.79}, "sites": [["Cd", "1a", 0, 0, 0], ["C", "2i", 0.0106, 0.596, 0.6704], ["C", "2i", 0.0628, 0.3509, 0.8174], ["C", "2i", 0.0883, 0.2013, 0.4866], ["C", "2i", 0.1413, 0.7881, 0.4447], ["C", "2i", 0.158, 0.3003, 0.3714], ["C", "2i", 0.2408, 0.5034, 0.1134], ["C", "2i", 0.2921, 0.6766, 0.4944], ["C", "2i", 0.4615, 0.0542, 0.1632], ["N", "2i", 0.0519, 0.723, 0.0733], ["N", "2i", 0.0503, 0.5097, 0.213], ["N", "2i", 0.2293, 0.5816, 0.6064], ["N", "2i", 0.2447, 0.6303, 0.0282], ["N", "2i", 0.2895, 0.0722, 0.1149], ["H", "2i", 0.2015, 0.8633, 0.3539], ["H", "2i", 0.2137, 0.1183, 0.5232], ["H", "2i", 0.2205, 0.3087, 0.7579], ["H", "2i", 0.338, 0.2997, 0.3186], ["H", "2i", 0.3665, 0.4051, 0.1051], ["H", "2i", 0.4709, 0.66, 0.4427], ["S", "2i", 0.3023, 0.9634, 0.7658]], "relaxed_in": "r²SCAN+rVV10", "starting_structure": "a measured one from the Crystallography Open Database"}, "ground_state": {"method": "r²SCAN+rVV10", "program": "our DFT code", "energy_above_hull_meV_per_atom": 259, "magnetic_order": "none"}, "notes_on_the_results": {"notes": ["The remaining notes are on the crystal's structure and ground state.", "Its volume ends 5% smaller than in the measured structure from which it began. The calculation leaves out thermal and zero-point expansion."]}, "run_times": {"this_property": ["Our DFT code, r²SCAN+rVV10 single point with Bader charges (41 atoms, 90 k-points): 30 s on 16 vCPUs (AMD EPYC)."]}}